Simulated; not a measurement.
{"formula": "Cs2Sn3I8", "space_group": "C2/m", "property": "Mössbauer parameters", "of": {"nucleus": "119Sn"}, "method": {"name": "r²SCAN+rVV10", "program": "dft", "known_error": "In our tests its isomer shifts missed 27 measured ones by 0.12 mm/s on average, and its splittings were typically a quarter off, and too large for tin(II)."}, "notes": ["The parameters are for atoms at rest. Velocities are for the γ ray of 23.87 keV. The splitting has the sign of eQVzz, for the excited level's tabulated quadrupole moment Q of −132 mb (Stone, IAEA, INDC(NDS)-0833, 2021). A site's number counts its element's sites in the structure's order.", "The isomer shift is against CaSnO₃ or SnO₂, from the density at the nucleus by a straight line that is fitted to the measured shifts of 27 sites. How well it ranks similar crystals hasn't been tested.", "Spin–orbit coupling is left out, which can move the gradients at and beside Sn and I. In our tests it moved some heavy elements' by next to nothing, and Bi's in Bi₂Se₃ by over half.", "The remaining notes are on the crystal's structure and ground state.", "The gap of a halide in r²SCAN+rVV10 is typically 25 to 35% too narrow, by our tests.", "With spin–orbit coupling a gap in r²SCAN+rVV10 is usually too narrow, so it needn't be nearer the real one than the gap without."], "structure": {"cell": {"a": 18.332, "b": 8.982, "c": 8.112, "beta": 106.3}, "sites": [["Cs", "4i", 0.2549, 0, 0.8215], ["Sn", "2a", 0, 0, 0], ["Sn", "4h", 0, 0.253, 0.5], ["I", "4i", 0.1103, 0, 0.3825], ["I", "4i", 0.3935, 0, 0.5574], ["I", "8j", 0.0983, 0.2503, 0.8898]], "relaxed_in": "r²SCAN+rVV10", "starting_structure": "a calculated one from the Alexandria database"}, "values": {"sites": {"Sn1": {"isomer_shift_mm_per_s": 4.07, "quadrupole_splitting_mm_per_s": -0.26, "Vzz_1e21_V_per_m2": 3.12, "asymmetry": 0.02, "Vzz_axis": "towards a neighbouring I"}, "Sn2": {"isomer_shift_mm_per_s": 4.02, "quadrupole_splitting_mm_per_s": -0.12, "Vzz_1e21_V_per_m2": 1.49, "asymmetry": 0.09, "Vzz_axis": "at 47° to its shortest bond (to I)"}}, "mean_isomer_shift_mm_per_s": 4.04}, "ground_state": {"method": "r²SCAN+rVV10", "program": "dft", "energy_above_hull_meV_per_atom": 58, "magnetic_order": "none"}, "notes_on_the_results": {"notes": ["By Löwdin's projections, Sn1's valence shell holds 1.97 s and 1.65 p electrons, of which the p orbital along the axis of Vzz holds 0.53 electrons, and the two across it 0.56 each on average; Sn2's valence shell holds 1.97 s and 1.65 p electrons, of which the p orbital along the axis of Vzz holds 0.54 electrons, and the two across it 0.56 each on average. These counts move charge from anions to cations, so they compare only between sites with like neighbours, and to about 0.03 electron. In our tests an imbalance of under 0.2 electron followed the gradient poorly. In a few test crystals an s electron was worth about +3.6 mm/s of shift, and a p electron −0.4."]}, "run_times": {"this_property": ["r²SCAN+rVV10 single point with electric field gradients (13 atoms, 60 k-points): 21 s on 16 vCPUs (Intel Xeon).", "r²SCAN+rVV10 single point (13 atoms, 60 k-points): 37 s on 16 vCPUs (Intel Xeon).", "Together these used 15 vCPU-minutes."]}}